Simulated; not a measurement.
{"subject": "A step of wet etching: the Si–C bond of Si(OSiH₃)(OH)₂–CH₃, attacked in water by H₂SO₅, as an oxidant, with 3 further water molecules", "context": "The cluster is a free molecule that stands for one site of a low-k organosilicate, with no lattice to hold it. The etchant is met in sulfuric acid with H₂O₂. Clusters and etchants are crossed systematically, so this needn't be a workable etch, and one step's rate isn't a film's etch rate.", "cluster_smiles": "O[Si:1](O)(O[SiH3])[CH3:2]", "etchant_smiles": "[OH:3][O:4]S(O)(=O)=O", "numbered_atoms": "1 is the centre, 2 leaves it, and 3 or an atom like it attacks, and parts from 4. Protons on N, O, S and halogens are free to move, so the names are of the starting forms.", "total_charge": 0, "method": {"search": "A learned potential (OrbMol-v2), with a correction for the solvent that we fitted to DFT, searched at random for the complexes, intermediates and saddles, with protons passing directly or by way of the other molecules. It kept only paths on which the named etchant breaks the named bond, though a water may bind the centre too, and which leave the cluster's other bonds whole. So an attack by another of the molecules, on another bond or on a capping group may be faster. Most of that search ran on a quicker network that we taught to copy the potential, which then refined the lowest. All structures are closed shells, so no path by way of radicals, or of the solid's own electrons and holes, was searched.", "structures_and_vibrations": "B3LYP-D4 in PySCF, in a C-PCM continuum of water with SMD's radii (but at least 2 Å for metals), then converged the lowest candidates, followed each saddle downhill to both its ends by relaxations in short steps, and gave the vibrations, by differences of its forces. Its basis is def2-SVP on H to F, and def2-TZVP on heavier atoms without the main groups' f functions, with diffuse functions on N, chalcogens and halogens. Every structure, vibration and energy here is from DFT or beyond. ", "energies": "Final energies are single points by PySCF, in the def2-TZVPD basis with density fitting, in SMD's continuum of water at 25 °C, with SMD18's radii for Br and I and at least 2 Å for each metal. Elements past Kr have def2's scalar-relativistic core potentials, and there is no other relativity, no spin–orbit coupling and no counterpoise correction. The second continuum is C-PCM, with 1.2 times the van der Waals radii (1.32 Å for H, and at least 2.4 Å for metals) and no surface tensions. The values in a vacuum are on the same structures. There most ions with two or more negative charges don't bind their last electrons, which only the basis holds in. CCSD(T) is a composite estimate of its basis limit in a vacuum, with ωB97M-V's solvation energy added: Hartree–Fock in quadruple zeta, MP2's correlation extrapolated from triple and quadruple zeta (both by PySCF), and Psi4's DLPNO-CCSD(T) less its local MP2 in triple zeta, with its normal cut-offs, but for a tight one on pairs and looser ones on triples. The bases are jun-cc-pV(n+d)Z for H, B to F and Al to Cl, cc-pwCVnZ for the d block, and aug-cc-pwCVnZ less its highest diffuse shell for the heavier p block, with core potentials from Cu on. The d block's outer cores and the heavier p block's d shells are correlated, and other cores are frozen. On 14 small reactions of ours, the local approximation was 0.014 eV (0.6% of their mean size) from canonical CCSD(T) on average, and at most 0.04 eV (3%), and bound every complex a little too weakly.", "charges_and_bond_orders": "Charges, Wiberg's bond orders (both in intrinsic atomic orbitals) and frontier levels are ωB97M-V's in SMD. Atoms are numbered by their lines in that point's own structure, and angles are in degrees.", "free_energies": "A free energy adds to each method's energy the zero-point and thermal terms of a rigid rotor and harmonic oscillator, with Grimme's free-rotor entropy for soft modes, at 1 mol/L. Each state is the lowest arrangement that was found for it, with no symmetry number or entropy of conformers, so values are for one bond. Changes of conformer and of hydrogen bonds, the moves of protons away from an intermediate's centre or within the reactants' and products' complexes, and a metal's uptake of water are all taken to be fast.", "barriers_and_rates": "The barrier is the largest rise in free energy along the path, from the separate reactants, their complex, or any intermediate that is reached before that rise's top. B3LYP-D4, with estimated thermal terms, judges which minima off the path are so reached. But where such a minimum seemed deep enough to raise the barrier, and its way in lay within about 30 kJ/mol of that top, ωB97M-V at 25 °C settles it for all methods. Every method's barrier is along the path that is lowest by ωB97M-V, which needn't be its own lowest. Rates are Eyring's, with no tunnelling or recrossing. The continuum is that of pure water at 25 °C at every temperature, which is a rough stand-in for a hot or concentrated bath, and its own entropy is counted in the energy. Bringing molecules together costs a gas's entropy here, so a barrier from the separate reactants probably grows too fast with temperature, by roughly 15 kJ/mol in 100 K, and these rates give no reliable activation energy."}, "known_errors": "These calculations missed their check against measurements, in every method. On 31 measured rates of molecules in water, ωB97M-V's barriers are 13 kJ/mol (17%) off on average, which is over a hundredfold in rate. It orders 49 of 53 clearly different pairs of molecules' rates rightly, but its differences are about as far off as the measured ones are large. Against 19 etch rates of Si, Ge and their compounds, each taken as one site's barrier, it's 27 kJ/mol (30%) off, and orders only 16 of 21 clear pairs rightly, so it doesn't predict selectivities. Its 22 activation energies are 30 kJ/mol (51%) too low on average. No molecule tested an oxidation, fluoride's attack on Si, or any bond of Si or Ge but Si–O, and nothing tested HfO₂, ZrO₂, a low-k film or any III–V compound but AlN. In our oxidations by peroxides, ωB97M-V is on average 14 kJ/mol (about 12% of the barrier) above CCSD(T) at 100 highest saddles whose O–O is over 1.7 Å, by up to 49, but on average level with it at 292 shorter ones. So a barrier with a long O–O is probably too high, and its choice between two mechanisms with unlike O–O lengths is unreliable. The products' complex is the lowest oxidised form that was found, which may lie further steps beyond the last saddle. In our own tests, three new searches in place of the one, with an earlier and less thorough way of following them up, moved 102 barriers by 4 kJ/mol (6%) on average, 13 of them by over 10, and by at most 26. Converging and vibrating the structures again in a triple-zeta basis on every atom moved 21 smaller cases' barriers by 1.2 kJ/mol (1.4%) on average, and by at most 4. The forces leave out the grid's response. Adding it, on a finer grid, moved 34 structures' free energies by 0.3 kJ/mol on average (0.4% of a typical barrier), and by at most 3.", "separate_reactants": {"about": "The zero of every level is the cluster alone at 1 mol/L, and the etchant together with its waters at 1 mol/L, each in the continuum. That leaves out the coming together of HSO₅⁻ and H₃O⁺ from a dilute bath, whose free energy is +20 kJ/mol by ωB97M-V at 1 mol/L, from three waters round each.", "cluster": {"centre": "Si2", "centre's_charge": 1.86, "centre's_neighbours": [{"atoms": "Si2–C1", "group": "CH₃, which leaves", "length_ang": 1.839, "bond_order": 0.8, "charge": -0.94}, {"atoms": "Si2–O3", "group": "OH", "length_ang": 1.648, "bond_order": 0.75, "charge": -0.91, "hydrogen_bonds_accepted": 0, "angle_from_the_leaving_atom": 107}, {"atoms": "Si2–O4", "group": "OH", "length_ang": 1.653, "bond_order": 0.74, "charge": -0.92, "hydrogen_bonds_accepted": 0, "angle_from_the_leaving_atom": 114}, {"atoms": "Si2–O5", "group": "O(Si)", "length_ang": 1.635, "bond_order": 0.72, "charge": -1.02, "hydrogen_bonds_accepted": 0, "angle_from_the_leaving_atom": 112}], "highest_filled_eV": -10.98, "lowest_empty_eV": 0.73}, "etchant_with_its_waters": {"molecules": "HSO₅⁻ + H₃O⁺ + 2 H₂O", "highest_filled_eV": -10.793}}, "mechanism": "oxidation in several steps", "lowest_path_found": [{"point": "the reactants' complex", "molecules": "Si₂CH₈O₃ + HSO₅⁻ + H₃O⁺ + 2 H₂O", "free_energy_at_25_C_kJ_per_mol": {"ωB97M-V": 12.0, "PBE0-D3(BJ)": 6.2, "r²SCAN-D4": 6.8, "LC-ωPBE-D3(BJ)": 9.9, "ωB97M-V in C-PCM": 10.3}, "energy_without_thermal_terms_by_ωB97M-V_kJ_per_mol": -47.3, "centre": "Si2", "centre's_charge": 1.85, "centre's_neighbours": [{"atoms": "Si2–C6", "group": "CH₃, which leaves", "length_ang": 1.832, "bond_order": 0.83, "charge": -0.94}, {"atoms": "Si2–O1", "group": "OH", "length_ang": 1.674, "bond_order": 0.68, "charge": -0.86, "hydrogen_bonds_accepted": 2, "angle_from_the_leaving_atom": 112}, {"atoms": "Si2–O3", "group": "OH", "length_ang": 1.653, "bond_order": 0.73, "charge": -0.88, "hydrogen_bonds_accepted": 1, "angle_from_the_leaving_atom": 110}, {"atoms": "Si2–O4", "group": "O(Si)", "length_ang": 1.624, "bond_order": 0.76, "charge": -1.0, "hydrogen_bonds_accepted": 0, "angle_from_the_leaving_atom": 112}]}, {"point": "saddle 1", "what": "Between the two ends of its descents, Si2–O7 forms and H24 moves from O7 to O13.", "unstable_mode_per_cm": "443i", "that_mode_mostly_changes": ["O7–H24", "O13–H24"], "free_energy_at_25_C_kJ_per_mol": {"ωB97M-V": 76.7, "PBE0-D3(BJ)": 73.4, "r²SCAN-D4": 64.4, "LC-ωPBE-D3(BJ)": 73.8, "ωB97M-V in C-PCM": 75.4}, "energy_without_thermal_terms_by_ωB97M-V_kJ_per_mol": 27.5, "centre": "Si2", "centre's_charge": 1.8, "centre's_neighbours": [{"atoms": "Si2–C6", "group": "CH₃, which leaves", "length_ang": 1.857, "bond_order": 0.8, "charge": -0.92}, {"atoms": "Si2–O1", "group": "OH", "length_ang": 1.669, "bond_order": 0.72, "charge": -0.86, "hydrogen_bonds_accepted": 1, "angle_from_the_leaving_atom": 123}, {"atoms": "Si2–O3", "group": "OH₂", "length_ang": 1.74, "bond_order": 0.56, "charge": -0.71, "hydrogen_bonds_accepted": 0, "angle_from_the_leaving_atom": 118}, {"atoms": "Si2–O4", "group": "O(Si)", "length_ang": 1.687, "bond_order": 0.64, "charge": -1.03, "hydrogen_bonds_accepted": 0, "angle_from_the_leaving_atom": 101}, {"atoms": "Si2–O7", "group": "O(O)", "length_ang": 2.027, "bond_order": 0.33, "charge": -0.43, "hydrogen_bonds_accepted": 1, "angle_from_the_leaving_atom": 85}], "other_changing_bonds": [{"atoms": "O7–H24", "length_ang": 1.217, "bond_order": 0.41}, {"atoms": "O13–H24", "length_ang": 1.198, "bond_order": 0.43}]}, {"point": "intermediate 1", "what": "an adduct", "molecules": "Si₂CH₉SO₈⁻ + H₃O⁺ + 2 H₂O", "free_energy_at_25_C_kJ_per_mol": {"ωB97M-V": 73.9, "PBE0-D3(BJ)": 76.1, "r²SCAN-D4": 68.5, "LC-ωPBE-D3(BJ)": 73.8, "ωB97M-V in C-PCM": 78.2}, "energy_without_thermal_terms_by_ωB97M-V_kJ_per_mol": 18.7, "centre": "Si2", "centre's_charge": 1.78, "centre's_neighbours": [{"atoms": "Si2–C6", "group": "CH₃, which leaves", "length_ang": 1.861, "bond_order": 0.79, "charge": -0.92}, {"atoms": "Si2–O1", "group": "OH₂", "length_ang": 2.001, "bond_order": 0.33, "charge": -0.7, "hydrogen_bonds_accepted": 0, "angle_from_the_leaving_atom": 88}, {"atoms": "Si2–O3", "group": "OH", "length_ang": 1.661, "bond_order": 0.75, "charge": -0.9, "hydrogen_bonds_accepted": 0, "angle_from_the_leaving_atom": 122}, {"atoms": "Si2–O4", "group": "O(Si)", "length_ang": 1.636, "bond_order": 0.71, "charge": -1.01, "hydrogen_bonds_accepted": 0, "angle_from_the_leaving_atom": 122}, {"atoms": "Si2–O7", "group": "O(O)", "length_ang": 1.832, "bond_order": 0.47, "charge": -0.49, "hydrogen_bonds_accepted": 1, "angle_from_the_leaving_atom": 90}]}, {"point": "saddle 2", "what": "Between the two ends of its descents, C6–O7 forms, Si2–C6 breaks, O7–O8 breaks, H25 moves from O3 to O10 and H29 moves from O14 to O13.", "unstable_mode_per_cm": "561i", "that_mode_mostly_changes": ["O7–O8", "C6–O7"], "free_energy_at_25_C_kJ_per_mol": {"ωB97M-V": 156.9, "PBE0-D3(BJ)": 132.4, "r²SCAN-D4": 94.7, "LC-ωPBE-D3(BJ)": 174.2, "ωB97M-V in C-PCM": 158.9}, "energy_without_thermal_terms_by_ωB97M-V_kJ_per_mol": 106.4, "centre": "Si2", "centre's_charge": 1.84, "centre's_neighbours": [{"atoms": "Si2–C6", "group": "CH₃, which leaves", "length_ang": 1.998, "bond_order": 0.53, "charge": -0.77}, {"atoms": "Si2–O1", "group": "OH", "length_ang": 1.66, "bond_order": 0.74, "charge": -0.9, "hydrogen_bonds_accepted": 0, "angle_from_the_leaving_atom": 126}, {"atoms": "Si2–O3", "group": "OH₂", "length_ang": 1.74, "bond_order": 0.55, "charge": -0.71, "hydrogen_bonds_accepted": 0, "angle_from_the_leaving_atom": 120}, {"atoms": "Si2–O4", "group": "O(Si)", "length_ang": 1.674, "bond_order": 0.63, "charge": -1.03, "hydrogen_bonds_accepted": 0, "angle_from_the_leaving_atom": 92}, {"atoms": "Si2–O7", "group": "O(O)", "length_ang": 1.719, "bond_order": 0.57, "charge": -0.51, "hydrogen_bonds_accepted": 1, "angle_from_the_leaving_atom": 71}], "other_changing_bonds": [{"atoms": "C6–O7", "length_ang": 2.168, "bond_order": 0.3}, {"atoms": "O7–O8", "length_ang": 1.79, "bond_order": 0.56}, {"atoms": "O10–H25", "length_ang": 1.546, "bond_order": 0.17}, {"atoms": "O13–H29", "length_ang": 1.085, "bond_order": 0.56}, {"atoms": "O14–H29", "length_ang": 1.384, "bond_order": 0.28}]}, {"point": "the products' complex", "molecules": "Si₂CH₈O₄ + HSO₄⁻ + H₃O⁺ + 2 H₂O", "free_energy_at_25_C_kJ_per_mol": {"ωB97M-V": -330.0, "PBE0-D3(BJ)": -332.4, "r²SCAN-D4": -325.6, "LC-ωPBE-D3(BJ)": -336.3, "ωB97M-V in C-PCM": -333.3}, "energy_without_thermal_terms_by_ωB97M-V_kJ_per_mol": -394.2, "centre": "Si2", "centre's_charge": 1.96, "centre's_neighbours": [{"atoms": "Si2–C6", "group": "CH₃(O), which leaves", "length_ang": 2.747, "bond_order": 0, "charge": -0.22}, {"atoms": "Si2–O1", "group": "OH", "length_ang": 1.618, "bond_order": 0.8, "charge": -0.92, "hydrogen_bonds_accepted": 0}, {"atoms": "Si2–O3", "group": "OH", "length_ang": 1.647, "bond_order": 0.71, "charge": -0.87, "hydrogen_bonds_accepted": 1}, {"atoms": "Si2–O4", "group": "O(Si)", "length_ang": 1.609, "bond_order": 0.76, "charge": -1.01, "hydrogen_bonds_accepted": 0}, {"atoms": "Si2–O7", "group": "O(C)", "length_ang": 1.642, "bond_order": 0.69, "charge": -0.73, "hydrogen_bonds_accepted": 1}]}], "barrier": {"at_25_C_kJ_per_mol": {"ωB97M-V": 156.9, "PBE0-D3(BJ)": 132.4, "r²SCAN-D4": 94.7, "LC-ωPBE-D3(BJ)": 174.2, "ωB97M-V in C-PCM": 158.9}, "range_over_the_methods_kJ_per_mol": 79.5, "that_range_as_percent_of_ωB97M-V's_barrier": 51, "by_ωB97M-V_it_runs": "from the separate reactants to saddle 2", "its_parts_by_ωB97M-V_kJ_per_mol": {"energy_in_a_vacuum": 84.7, "the_continuum": 21.7, "zero_point_energy": -2.4, "thermal_enthalpy": -0.2, "minus_T_times_entropy": 53.1}, "the_same_rise_by_the_structures'_B3LYP-D4_kJ_per_mol": 127.5}, "rates": [{"celsius": 25, "barrier_by_ωB97M-V_kJ_per_mol": 156.9, "log10_of_the_rate_per_second_with_1_mol_per_L_of_etchant_with_its_parts_together": {"ωB97M-V": -14.7, "PBE0-D3(BJ)": -10.4, "r²SCAN-D4": -3.8, "LC-ωPBE-D3(BJ)": -17.7, "ωB97M-V in C-PCM": -15.0}}, {"celsius": 80, "barrier_by_ωB97M-V_kJ_per_mol": 167.5, "log10_of_the_rate_per_second_with_1_mol_per_L_of_etchant_with_its_parts_together": {"ωB97M-V": -11.9, "PBE0-D3(BJ)": -8.3, "r²SCAN-D4": -2.7, "LC-ωPBE-D3(BJ)": -14.5, "ωB97M-V in C-PCM": -12.2}}, {"celsius": 130, "barrier_by_ωB97M-V_kJ_per_mol": 177.1, "log10_of_the_rate_per_second_with_1_mol_per_L_of_etchant_with_its_parts_together": {"ωB97M-V": -10.0, "PBE0-D3(BJ)": -6.8, "r²SCAN-D4": -2.0, "LC-ωPBE-D3(BJ)": -12.3, "ωB97M-V in C-PCM": -10.3}}], "net_reaction": {"about": "That bond's reaction with the neutral reagent, between separate molecules in the continuum with no explicit water, each at 1 mol/L but for water, which is pure. The path's own products may differ from these, as by taking up water. Against eight measured equilibria, ωB97M-V's net reactions are 28 kJ/mol (109%) too favourable for the four in which HF replaces a borate's OH, and 6 (47%) off on average for the rest.", "smiles": "C[Si](O)(O)O[SiH3] + O=S(=O)(O)OO >> CO[Si](O)(O)O[SiH3] + O=S(=O)(O)O", "free_energy_at_25_C_kJ_per_mol": {"ωB97M-V": -349.0, "PBE0-D3(BJ)": -342.6, "r²SCAN-D4": -338.0, "LC-ωPBE-D3(BJ)": -351.8, "CCSD(T)": -356.4, "ωB97M-V in C-PCM": -349.8}, "energy_without_thermal_terms_by_ωB97M-V_kJ_per_mol": -355.1}, "other_saddles_or_held_points": {"about": "These are the structures' own B3LYP-D4 energies, with no thermal terms, above the reactants' complex. None is on the paths above.", "list": [{"between": ["the reactants' complex", "the products' complex"], "is_a_saddle": true, "energy_kJ_per_mol": 164.6, "changing_bonds_ang": ["Si–C 2.03", "Si–O 1.82", "C–O 2.19", "O–O 1.79", "O–H 1.11", "O–H 1.45", "O–H 1.35", "O–H 1.05"]}]}, "starts_in_the_search": 6237, "series": ["Si–CH₃, with OH or OSiH₃ on the centre, in which what changes is the number of OSiH₃ groups on the centre", "Si(OSiH₃)(OH)₂–CH₃ with each etchant"], "structures_ang": {"the separate cluster": ["C -0.397 -0.706 -1.971", "Si 0.187 -0.639 -0.228", "O 1.637 -1.423 -0.179", "O -0.876 -1.294 0.856", "O 0.368 0.902 0.288", "Si 0.000 2.008 1.450", "H -0.552 -1.749 -2.290", "H -1.351 -0.166 -2.078", "H 0.341 -0.245 -2.646", "H 2.095 -1.509 0.671", "H -1.137 -2.221 0.750", "H 0.542 1.575 2.761", "H 0.614 3.298 1.059", "H -1.471 2.168 1.558"], "the reactants' complex": ["O 0.926 -0.979 -1.071", "Si -0.728 -1.238 -1.110", "O -1.241 -0.622 0.336", "O -1.353 -0.386 -2.342", "Si -1.503 1.024 -3.190", "C -1.146 -3.019 -1.217", "O 1.794 1.173 0.340", "O 1.395 2.335 -0.407", "S 0.023 3.002 0.257", "O 0.329 3.219 1.663", "O -1.044 2.031 0.044", "O -0.075 4.194 -0.551", "O 0.143 -1.098 2.525", "O 0.610 1.186 3.526", "O 2.193 -2.018 1.281", "H 1.444 -1.131 -1.878", "H -1.242 0.367 0.374", "H -0.256 1.815 -3.094", "H -1.756 0.664 -4.605", "H -2.647 1.802 -2.665", "H -2.237 -3.162 -1.235", "H -0.735 -3.560 -0.350", "H -0.721 -3.459 -2.133", "H 1.492 0.426 -0.244", "H -0.461 -0.954 1.731", "H 0.330 -0.162 2.935", "H 1.018 -1.458 2.122", "H 0.000 1.395 4.251", "H 0.489 1.904 2.862", "H 3.026 -1.557 1.467", "H 1.934 -1.734 0.379"], "saddle 1": ["O -1.417 -0.503 0.784", "Si 0.187 -0.494 0.319", "O 0.486 -0.547 -1.394", "O 0.427 -2.159 0.448", "Si 1.513 -3.334 0.776", "C 1.544 0.135 1.420", "O -0.139 1.463 -0.094", "O -1.266 1.725 -0.964", "S -0.719 2.498 -2.331", "O 0.255 1.559 -2.900", "O -1.960 2.599 -3.064", "O -0.127 3.745 -1.902", "O -0.644 2.946 1.741", "O 0.925 -2.694 -2.631", "O -2.452 1.300 2.596", "H -1.736 -1.393 1.000", "H 0.654 -1.440 -1.904", "H 2.837 -3.026 0.178", "H 1.686 -3.485 2.244", "H 1.014 -4.614 0.219", "H 1.433 -0.339 2.410", "H 1.590 1.222 1.558", "H 2.510 -0.197 1.004", "H -0.348 2.238 0.822", "H 0.451 0.246 -2.013", "H -1.418 2.439 2.160", "H -0.999 3.785 1.402", "H 0.152 -3.282 -2.618", "H 1.104 -2.529 -3.572", "H -3.366 1.525 2.362", "H -2.175 0.610 1.944"], "intermediate 1": ["O -0.123 3.010 -0.211", "Si -0.035 1.013 -0.302", "O -1.683 1.064 -0.510", "O 0.446 1.072 1.261", "Si 1.682 1.266 2.316", "C 1.152 1.211 -1.721", "O 0.094 -0.808 -0.455", "O -0.700 -1.494 0.546", "S 0.226 -2.620 1.347", "O -0.788 -3.123 2.252", "O 0.654 -3.572 0.323", "O 1.329 -1.913 1.959", "O -1.361 3.933 1.925", "O -0.705 -1.931 -2.592", "O -0.929 -4.263 -1.768", "H -0.501 3.456 -0.987", "H -2.122 0.205 -0.599", "H 1.304 0.677 3.620", "H 2.927 0.642 1.809", "H 1.934 2.718 2.507", "H 2.089 1.654 -1.346", "H 0.739 1.898 -2.476", "H 1.395 0.259 -2.213", "H -0.373 -1.433 -1.745", "H -0.366 -4.167 -0.959", "H -0.740 3.998 2.669", "H -0.607 3.370 0.595", "H -1.573 -1.562 -2.835", "H -0.836 -2.952 -2.311", "H -0.484 -4.920 -2.327", "H -2.044 3.313 2.229"], "saddle 2": ["O 0.367 -1.934 0.734", "Si 0.818 -0.370 0.408", "O 1.160 -0.085 -1.275", "O 2.441 -0.566 0.765", "Si 3.472 -1.743 1.254", "C 0.648 1.178 1.660", "O -0.751 0.314 0.246", "O -1.820 -0.555 -0.896", "S -2.094 0.357 -2.124", "O -0.791 0.692 -2.734", "O -2.762 1.586 -1.651", "O -2.939 -0.443 -2.997", "O -4.294 1.566 0.403", "O -2.824 0.379 1.987", "O 3.407 -0.594 -2.342", "H -0.575 -2.127 0.624", "H 2.072 -0.275 -1.716", "H 3.443 -2.906 0.331", "H 4.840 -1.169 1.264", "H 3.135 -2.211 2.622", "H 1.475 1.806 1.296", "H 0.901 0.668 2.603", "H -0.243 1.794 1.806", "H -2.011 0.271 1.429", "H 0.439 0.237 -1.916", "H -3.720 1.595 -0.446", "H -4.440 2.483 0.696", "H -3.149 -0.519 2.164", "H -3.696 1.051 1.147", "H 4.098 0.015 -2.034", "H 3.394 -0.495 -3.308"], "the products' complex": ["O 0.643 -2.014 -0.265", "Si 1.340 -0.708 0.386", "O 0.832 -0.370 1.917", "O 2.937 -0.907 0.415", "Si 4.375 -1.235 -0.329", "C 1.245 1.956 -0.277", "O 0.867 0.586 -0.508", "O -1.832 -1.430 -1.219", "S -2.041 -0.352 -2.207", "O -0.588 0.123 -2.641", "O -2.713 0.800 -1.607", "O -2.645 -0.809 -3.439", "O -2.150 2.268 0.628", "O -1.666 0.425 2.298", "O -2.924 -1.531 1.284", "H -0.279 -1.923 -0.607", "H 1.189 -0.868 2.670", "H 4.301 -2.558 -0.990", "H 4.655 -0.183 -1.334", "H 5.426 -1.240 0.712", "H 2.331 2.076 -0.405", "H 0.953 2.265 0.738", "H 0.717 2.573 -1.015", "H -0.704 0.159 2.212", "H -0.020 0.343 -1.839", "H -2.297 1.778 -0.216", "H -1.393 2.853 0.464", "H -2.218 -0.371 1.926", "H -1.826 1.215 1.642", "H -2.628 -1.512 0.343", "H -3.886 -1.410 1.260"]}, "run_times": ["search by a learned potential (OrbMol-v2) plus a model of solvation (31 atoms): 1,055 s on 32 vCPUs (AMD EPYC).", "convergence of saddles, with the descents to their ends, by B3LYP-D4 in C-PCM water, in PySCF, 4 runs (31 atoms): 1,013 to 2,334 s each on 16 vCPUs (AMD EPYC, Intel Xeon).", "relaxation of the lowest candidates by B3LYP-D4 in C-PCM water, in PySCF, 4 runs (31 atoms): 532 to 1,008 s each on 16 vCPUs (AMD EPYC, Intel Xeon).", "vibrations by B3LYP-D4 in C-PCM water, in PySCF, 5 runs (31 atoms): 755 to 2,201 s each on 32 vCPUs (AMD EPYC, Intel Xeon).", "def2-TZVPD single points in PySCF, in four functionals in SMD water, and in ωB97M-V also in C-PCM and a vacuum, 6 runs (31 atoms): 1,132 to 1,539 s each on 8 vCPUs (AMD EPYC, Intel Xeon).", "search by a learned potential (OrbMol-v2) plus a model of solvation, 3 runs (14 to 17 atoms): 100 to 750 s each on 16 vCPUs (AMD EPYC, Intel Xeon).", "relaxation of the lowest candidates by B3LYP-D4 in C-PCM water, in PySCF, 4 runs (7 to 15 atoms): 51 to 220 s each on 4 vCPUs (AMD EPYC).", "vibrations by B3LYP-D4 in C-PCM water, in PySCF, 3 runs (7 to 14 atoms): 86 to 393 s each on 4 vCPUs (AMD EPYC).", "relaxation of the lowest candidates by B3LYP-D4 in C-PCM water, in PySCF (17 atoms): 199 s on 8 vCPUs (AMD EPYC).", "vibrations by B3LYP-D4 in C-PCM water, in PySCF, 2 runs (15 to 17 atoms): 139 to 281 s each on 16 vCPUs (AMD EPYC, Intel Xeon).", "search by a learned potential (OrbMol-v2) plus a model of solvation, 2 runs (7 to 8 atoms): 141 to 193 s each on 4 vCPUs (AMD EPYC).", "def2-TZVPD single points in PySCF, in four functionals in SMD water, and in ωB97M-V also in C-PCM and a vacuum, 5 runs (7 to 17 atoms): 83 to 347 s each on 4 vCPUs (AMD EPYC)."]}